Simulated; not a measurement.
{"property": "core-level binding energies and their shifts (XPS)", "surface": "amorphous InGaZnO₄ with 6.9 OH per nm²", "species": "Zr(NMe2)4 (tetrakis(dimethylamido)zirconium), adsorbed whole. Its Zr is bonded to 1 O of the surface; 1 of its N is bonded to 1 Ga of the surface. It accepts 1 hydrogen bond.", "structure_from": "r²SCAN+rVV10 in our DFT code relaxed it, after a search with a learned potential. It's the lowest structure found in which the adsorbate stays whole, but the search also met a lower product of a reaction. In that functional it lies at -2.77 eV from the clean slab and the free adsorbate.", "series": ["Core levels after adsorption of compounds of Zr on amorphous InGaZnO₄ with 6.9 OH per nm², changing the ligands", "Core levels after adsorption of the compounds M(NMe2)4 on amorphous InGaZnO₄ with 6.9 OH per nm², changing the central atom M", "Core levels after adsorption of Zr(NMe2)4 on hydroxylated amorphous oxides, changing the oxide"], "slab": "The slab was cut from a glass that the learned potential PET-MAD-S 1.6 quenched from the melt, and that r²SCAN+rVV10 relaxed to zero stress. Its lower part is held, and carries three split water molecules. That potential placed the water, and annealed the slab, and r²SCAN+rVV10 then chose among several forms. Here its cell has 55 O, 12 Zn, 12 In, 12 Ga, 38 H, Zr, 8 C and 4 N in all, on 1.16 nm², which makes 0.86 of the added species per nm². This is one patch of 1.2 nm² of one glass, whose sites differ from each other and from other patches'. The clean face is metastable, as a rearranged form of a slab of 105 atoms lies about 0.4 eV lower in r²SCAN+rVV10.", "definition": "A binding energy is the energy that takes one electron out of that atom's core shell, with the other electrons relaxed and the nuclei held, as in the main line of an X-ray photoelectron spectrum (XPS). It counts from the clean face's vacuum level, with the substrate's own lines held where they are on the clean face, as spectra are aligned in practice. A measured spectrum counts from the sample's Fermi level, and so lies several eV lower, so it's the distances between the lines here, the substrate's included, that compare with one. A shift is this line less the other, so that a positive one is a higher binding energy. Its initial-state part is the change in the depth of the shell's Kohn–Sham level without a hole, and its final-state part is the rest, which is negative where the hole is better screened. Satellites, multiplets and vibrations are left out.", "method": "Plane-wave PAW DFT in VASP 6.6.1, in r²SCAN, HSE06 and PBEsol, all on that one structure, with a cutoff of 450 eV, real-space projectors, Gaussian smearing of 0.05 eV, the Γ point, and the Coulomb kernel cut off across the vacuum. The PAW files are O, Zn, In_d, Ga_d, H, Zr_sv, C and N_GW. Each energy is the difference of two self-consistent total energies, with and without the hole (ΔSCF). The hole is spherical and has no spin, and the rest of the core is frozen. The runs have no spin. The electron leaves the slab. Our own classical correction turns the thin slab, with a hole in every cell, into a thick solid with one hole. It treats the hole as a charge in a layered dielectric (after Komsa and Pasquarello, Phys. Rev. Lett. 110, 095505, 2013), whose permittivity is the slab's own answer to a field in r²SCAN. With a hole the bands' fillings are held, with few or no empty bands, so VASP's warnings of too few bands and of their order are expected. The energy is minimised until a step gains under 3 meV, or for at most 16 steps (twice, if those still gain over 30), in PBEsol from the ground state's orbitals, and then in each other functional from the last one's. That aims at the state which grows out of the ground state, though where the hole pulls an empty level down, electrons can drift into it. Charges are Bader's, from critic2, and count the hole's own. They're only a rough guide to a shift, since a hole makes its atom's basin swell, and the border between two atoms of one element moves easily. So a species' gain of Bader electrons overstates what the hole draws from the slab, most of all where its atom is bonded to the surface. A bond here is a distance within about 0.4 Å of the sum of two covalent radii.", "scale": "The calculation gives only differences, so each functional is made to match one measured line of each element, which no shift depends on: Zr 3d5/2 at 178.8 eV from the Fermi level in zirconium (as given by the X-Ray Data Booklet), with HSE06 made to match r²SCAN on ZrCl4 gas instead; N 1s at 405.52 eV in NH3 gas (as given by Jana and Herbert, 2023); C 1s at 290.84 eV in CH4 gas (as given by Wang and Chong, 2025); O 1s at 539.9 eV in H2O gas (as given by Ozaki et al., 2016); Ga 2p3/2 at 1116.4 eV from the Fermi level in gallium (as given by the X-Ray Data Booklet), with HSE06 made to match r²SCAN on GaMe3 gas instead; In 3d5/2 at 443.9 eV from the Fermi level in indium (as given by the X-Ray Data Booklet), with HSE06 made to match r²SCAN on InMe3 gas instead; Zn 2p3/2 at 1021.8 eV from the Fermi level in zinc (as given by the X-Ray Data Booklet), with HSE06 made to match r²SCAN on ZnMe2 gas instead. ", "known_errors": "Our lab check was on OH, water and small molecules on oxides, half of them on TiO₂. r²SCAN missed 14 measured shifts between two lines of one element in one sample by 0.30 eV on average, or 11% of their mean size (HSE06 by 0.31 eV and PBEsol by 0.29 eV), and by 1.1 at most, and had the right sign in 14 of the 14 of 0.2 eV or more. It missed 4 distances between lines of unlike elements by 0.34 eV on average, or 0.16% (HSE06 by 0.26 eV and PBEsol by 0.53 eV), and by 0.5 at most. That met our own marks. It had no case like this one, with such a species on this sort of substrate, so these values' errors may be larger. A transition metal's own line in a compound is less sure: r²SCAN missed 6 measured shifts of Ti, Cr, Fe and Co between gases by 0.45 eV on average, or 18% (HSE06 by 0.30 eV). The scale of Zr, Ga, In and Zn is set in a metallic crystal, and carries over to other materials less well. On such scales r²SCAN's binding energies of gases were off from measurements by -0.1 to +0.1 eV for Sn, -1.2 to -0.3 eV for Ti, -1.1 to -0.3 eV for Cr, +0.3 to +0.4 eV for Fe and +0.2 to +0.9 eV for Co (at most 0.3%), and no other element was tested. A distance between such a line and another element's has that error too, and shifts between like compounds should be surer. On the molecules by which we chose the PAW files, r²SCAN's shifts differed on average from those of all-electron PySCF, whose whole core relaxes, by 0.05 eV for Zr (2%; 4 molecules; 0.05 eV in the final-state part alone), 0.04 eV for N (1%; 8 molecules; 0.02 eV in the final-state part alone), 0.05 eV for C (1%; 10 molecules; 0.03 eV in the final-state part alone), 0.03 eV for O (2%; 8 molecules; 0.05 eV in the final-state part alone), 0.04 eV for Ga (2%; 4 molecules; 0.29 eV in the final-state part alone), 0.04 eV for In (2%; 3 molecules; 0.08 eV in the final-state part alone) and 0.14 eV for Zn (6%; 3 molecules; 0.29 eV in the final-state part alone). In tests on a few insulators and semiconductors, a line moved by 0.03 eV on average and 0.16 at most with the holes twice as far apart, at the same coverage (21 holes, in PBEsol); by 0.03 eV on average and 0.10 at most with a thicker slab (9 holes, in PBEsol); by 0.01 eV on average and 0.08 at most with a finer k-mesh (15 holes, in PBEsol); by 0.03 eV on average and 0.13 at most with a cutoff of 600 eV and exact projectors (9 holes, in r²SCAN). Between our thin slabs of one compound, the distance of the substrate's own lines from each other varies by up to about 0.4 eV (0.7 in SrTiO₃). No shift of a surface species from a free molecule was checked against measurements, and such a one also has the error of the face's vacuum level. The lines are for this coverage, and include the field of the species in the other cells. In three PBEsol tests outside metals, a quarter of the coverage moved a line by 0.14 to 0.37 eV, or 14 to 27% of the species' change to the vacuum level. A line also depends on its structure: bonds 0.02 Å shorter moved one molecule's Hf 4f by 0.22 eV.", "substrate": {"about": "Its own lines are of a hole on one atom near the clean slab's middle, which is only 5 Å under its outermost atoms, moved by their initial-state shifts to the mean of that element's atoms there.", "binding_energy_eV": {"In 3d5/2": {"r²SCAN": 448.97, "HSE06": 449.05, "PBEsol": 448.82}, "Ga 2p3/2": {"r²SCAN": 1121.72, "HSE06": 1121.84, "PBEsol": 1121.49}, "Zn 2p3/2": {"r²SCAN": 1025.85, "HSE06": 1025.97, "PBEsol": 1025.75}, "O 1s": {"r²SCAN": 534.55, "HSE06": 534.54, "PBEsol": 534.64}}, "standard_deviation_of_those_atoms'_levels_in_r²SCAN_eV": {"In": 0.35, "Ga": 0.36, "Zn": 0.21, "O": 0.43}, "electronic_permittivity_in_the_slab's_middle_in_r²SCAN": 4.0, "change_of_the_vacuum_level_from_the_clean_face's_in_r²SCAN_eV": -0.46}, "lines": [{"line": "Zr 3d5/2", "atom": "Zr1", "which_is": "Zr in Zr(NMe2)4, bonded to 4 N, and to O of the surface", "atoms_like_it_with_itself": 1, "bond_lengths_ang": {"N": [2.04, 2.08, 2.14, 2.27], "surface O": [2.2]}, "height_over_the_clean_face's_outermost_heavy_atom_ang": 1.1, "binding_energy_eV": {"r²SCAN": 185.45, "HSE06": 185.49, "PBEsol": 185.08}, "shifts": [{"from": "free Zr(NMe2)4's Zr bonded to 4 N", "eV": {"r²SCAN": 0.23, "HSE06": 0.27, "PBEsol": 0.15}, "initial-state_part_in_r²SCAN_eV": 1.1, "final-state_part_in_r²SCAN_eV": -0.87}], "in_r²SCAN": {"bader_charge_without_and_with_the_hole_e": [2.41, 2.31], "species'_gain_of_bader_electrons_with_the_hole": 0.2, "correction_for_the_hole's_images_already_included_eV": 3.19}}, {"line": "N 1s", "atom": "N2", "which_is": "N in Zr(NMe2)4, bonded to 2 C and Zr, and to Ga of the surface", "atoms_like_it_with_itself": 1, "bond_lengths_ang": {"C": [1.46, 1.47], "Zr": [2.27], "surface Ga": [2.0]}, "height_over_the_clean_face's_outermost_heavy_atom_ang": 1.1, "binding_energy_eV": {"r²SCAN": 403.38, "HSE06": 403.49, "PBEsol": 403.5}, "shifts": [{"from": "free Zr(NMe2)4's N bonded to 2 C and Zr", "eV": {"r²SCAN": 0.54, "HSE06": 0.62, "PBEsol": 0.49}, "initial-state_part_in_r²SCAN_eV": 1.42, "final-state_part_in_r²SCAN_eV": -0.88}], "in_r²SCAN": {"bader_charge_without_and_with_the_hole_e": [-1.29, -1.21], "species'_gain_of_bader_electrons_with_the_hole": 0.23, "correction_for_the_hole's_images_already_included_eV": 3.13}}, {"line": "C 1s", "atom": "C3", "which_is": "C in Zr(NMe2)4, bonded to 3 H and N", "atoms_like_it_with_itself": 8, "bond_lengths_ang": {"H": [1.09, 1.1, 1.1], "N": [1.45]}, "height_over_the_clean_face's_outermost_heavy_atom_ang": 3.8, "binding_energy_eV": {"r²SCAN": 290.55, "HSE06": 290.6, "PBEsol": 290.49}, "shifts": [{"from": "free Zr(NMe2)4's C bonded to 3 H and N (the mean of 8 such atoms, at 290.89 eV in r²SCAN, which lie from 290.81 to 290.98)", "eV": {"r²SCAN": -0.34, "HSE06": -0.32, "PBEsol": -0.37}, "initial-state_part_in_r²SCAN_eV": 0.48, "final-state_part_in_r²SCAN_eV": -0.82}], "in_r²SCAN": {"bader_charge_without_and_with_the_hole_e": [0.41, -0.72], "species'_gain_of_bader_electrons_with_the_hole": 0.13, "range_of_the_like_atoms'_initial-state_shifts_from_this_one_eV": [-0.31, 0.37], "correction_for_the_hole's_images_already_included_eV": 3.44}}, {"line": "N 1s", "atom": "N4", "which_is": "N in Zr(NMe2)4, bonded to 2 C and Zr", "atoms_like_it_with_itself": 3, "bond_lengths_ang": {"C": [1.46, 1.47], "Zr": [2.14]}, "hydrogen_bonds": ["accepted from O, 1.61 Å from the H"], "height_over_the_clean_face's_outermost_heavy_atom_ang": 0.7, "binding_energy_eV": {"r²SCAN": 402.65, "HSE06": 402.72, "PBEsol": 402.77}, "shifts": [{"from": "free Zr(NMe2)4's N bonded to 2 C and Zr", "eV": {"r²SCAN": -0.19, "HSE06": -0.15, "PBEsol": -0.24}, "initial-state_part_in_r²SCAN_eV": 0.76, "final-state_part_in_r²SCAN_eV": -0.95}], "in_r²SCAN": {"bader_charge_without_and_with_the_hole_e": [-1.29, -1.21], "species'_gain_of_bader_electrons_with_the_hole": 0.16, "range_of_the_like_atoms'_initial-state_shifts_from_this_one_eV": [-0.34, 0.12], "correction_for_the_hole's_images_already_included_eV": 3.1}}, {"line": "O 1s", "atom": "O5", "which_is": "surface O bonded to H and Ga, and to Zr of the species", "atoms_like_it_with_itself": 1, "bond_lengths_ang": {"H": [0.96], "Ga": [1.98], "species Zr": [2.2]}, "height_over_the_clean_face's_outermost_heavy_atom_ang": -0.9, "binding_energy_eV": {"r²SCAN": 536.19, "HSE06": 536.22, "PBEsol": 536.11}, "shifts": [{"from": "the substrate's own line", "eV": {"r²SCAN": 1.64, "HSE06": 1.68, "PBEsol": 1.47}, "initial-state_part_in_r²SCAN_eV": 0.56, "final-state_part_in_r²SCAN_eV": 1.08}], "in_r²SCAN": {"bader_charge_without_and_with_the_hole_e": [-1.33, -0.84], "correction_for_the_hole's_images_already_included_eV": 2.97}}, {"line": "Ga 2p3/2", "atom": "Ga6", "which_is": "surface Ga bonded to 4 O, and to N of the species", "atoms_like_it_with_itself": 1, "bond_lengths_ang": {"O": [1.86, 1.9, 1.97, 1.98], "species N": [2.0]}, "height_over_the_clean_face's_outermost_heavy_atom_ang": -0.8, "binding_energy_eV": {"r²SCAN": 1121.73, "HSE06": 1121.88, "PBEsol": 1121.52}, "shifts": [{"from": "the substrate's own line", "eV": {"r²SCAN": 0.01, "HSE06": 0.03, "PBEsol": 0.03}, "initial-state_part_in_r²SCAN_eV": -0.19, "final-state_part_in_r²SCAN_eV": 0.2}], "in_r²SCAN": {"bader_charge_without_and_with_the_hole_e": [1.89, 2.26], "correction_for_the_hole's_images_already_included_eV": 2.95}}], "agreement_of_the_functionals": {"shifts_whose_sign_they_agree_on": 5, "shifts_whose_sign_they_disagree_on": 0, "other_shifts_within_0.1_eV_of_zero_in_one_or_more": 1, "their_mean_span": "0.10 eV, or 21% of the shifts' mean size"}, "clean_face's_top_atoms'_binding_energies_in_r²SCAN_eV": ["O bonded to H, Ga and In, 2.7 Å deep: 535.99", "O bonded to H, Ga and In, 0.3 Å deep: 537.20", "Ga bonded to 4 O, 2.0 Å deep: 1121.90", "Ga bonded to 4 O, 2.5 Å deep: 1122.23", "O bonded to H and Ga, 0.0 Å deep: 536.09", "O bonded to H and Ga, 0.4 Å deep: 536.46", "O bonded to H and 2 Zn, 1.8 Å deep: 536.45", "O bonded to H, In and Zn, 0.5 Å deep: 535.83", "Ga bonded to 5 O, 1.8 Å deep: 1122.26"], "structure": {"about": "In Å, with z along the outward normal. The atoms with lines are numbered, and the rest of the species and the slab's nearest atoms follow.", "cell_ang": [[10.829, 0.0, 0.0], [0.318, 10.751, 0.0], [0.0, 0.0, 27.0]], "atoms": ["Zr1 0.00 0.00 0.00", "N2 1.62 1.60 0.03", "C3 -0.89 1.18 2.74", "N4 -2.10 0.12 -0.37", "O5 0.20 0.95 -1.98", "Ga6 2.06 1.63 -1.91", "N -0.17 0.12 2.07", "C 0.43 -0.78 3.04", "H -1.66 0.77 3.42", "H -0.22 1.80 3.36", "H -1.39 1.83 2.03", "H 1.14 -0.26 3.70", "H 0.96 -1.59 2.54", "H -0.34 -1.23 3.69", "C -2.73 1.36 -0.82", "C -2.92 -0.53 0.66", "H -2.82 2.10 -0.02", "H -2.15 1.81 -1.63", "H -3.75 1.17 -1.19", "H -2.44 -1.44 1.01", "H -3.90 -0.80 0.25", "H -3.09 0.12 1.52", "C 0.90 2.84 0.36", "C 2.75 1.46 0.95", "H 0.66 2.88 1.42", "H -0.02 2.94 -0.23", "H 1.51 3.72 0.12", "H 3.39 0.62 0.67", "H 3.39 2.35 0.92", "H 2.39 1.32 1.98", "C 0.02 -3.06 -0.59", "N 0.76 -1.88 -0.21", "C 2.13 -2.18 0.13", "H -1.02 -2.81 -0.83", "H 0.44 -3.53 -1.50", "H 0.02 -3.81 0.21", "H 2.64 -1.30 0.53", "H 2.19 -2.96 0.92", "H 2.71 -2.55 -0.73", "H -0.19 0.85 -2.85", "H -2.44 -0.87 -1.59", "O 1.87 3.30 -2.70", "O 2.72 0.19 -2.96", "O 3.99 1.96 -1.71", "H 3.00 5.38 -0.54", "H 4.46 -0.82 -0.86", "H -0.98 5.65 -1.60", "O 5.22 -0.59 -1.40", "O -0.81 4.72 -1.75", "O 1.32 6.02 -3.59", "H 7.91 4.12 -2.11", "O 3.60 8.11 -3.20", "O -2.73 -1.54 -2.33", "H 6.31 2.53 -3.32", "O 0.19 -1.79 -3.62", "Zn 3.85 3.73 -2.30", "O 7.34 3.96 -2.88", "Zn 3.12 6.30 -2.92", "O 3.65 5.42 -1.24", "Ga 4.64 0.61 -2.87", "O 5.83 1.81 -3.77", "H 5.44 6.48 -1.12", "Ga 0.51 4.47 -2.99"]}, "run_times": ["the ground state of a slab in VASP, in PBEsol and then r²SCAN and then HSE06, with its answer to a field (142 atoms): 2,788 s on 16 vCPUs (AMD EPYC).", "a core hole of a slab in VASP, in PBEsol and then r²SCAN and then HSE06, 6 runs (142 atoms): 1,067 to 2,184 s each on 16 vCPUs (AMD EPYC, Intel Xeon)."]}